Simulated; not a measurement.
{"formula": "Sr5RhAu2", "space_group": "C2/c", "property": "orbital make-up of the electronic states", "method": {"name": "r²SCAN, with Löwdin's projections of the states", "program": "our DFT code", "known_error": "In our tests on 61 crystals, our DFT code and VASP agreed within 0.05 eV on a centre and 1 point on a share nine times in ten, but another choice of orbitals often changes a share by 10 to 60% of itself, and typically moves a centre by 0.1 eV, or by 0.3 for an early metal's d and 0.7 for a metal's p."}, "notes": ["Our DFT code projects the states on free atoms' orbitals, made orthogonal by Löwdin's method, and our own script averages over energy, so counts and shares are approximate.", "A shell's centre is the mean energy of the middle 80% of its filled states, over all its element's atoms, and its marks are the means around their 10% and 90% points. Its count includes its share of the bonds, so a formally empty shell has one too.", "Energies are from the Fermi level, and states are counted down to −12 eV. A shell may have gaps between its marks, so its centre is a mean and needn't be a level. Weight in a distant band can pull a mark far out, and the centre too.", "Densities of states are of both spins, and are converged to about 5%, except beside narrow peaks and in dips. Those at the Fermi level are averaged over about 0.1 eV, so beside a steep edge they take in its tail.", "The rest of the states lies in shells that aren't named, such as most elements' outer s, or in no orbital, as between the atoms. Most metals' empty p shells aren't projected on, so their neighbours' counts and shares take in part of that weight.", "The empty d shell of Sr is projected on for the shares, and not for the counts.", "The d shell of Sr is wide enough to take in part of the neighbours' states, so its weight at the Fermi level can be too high.", "These states are calculated without spin–orbit coupling, which would split Au 5d."], "values": {"filled_shells": {"Rh 4d": {"electrons_per_atom": 9.2, "centre_eV": -1.57, "lower_mark_eV": -1.8, "upper_mark_eV": -1.2}, "Au 5d": {"electrons_per_atom": 9.9, "centre_eV": -4.62, "lower_mark_eV": -4.8, "upper_mark_eV": -4.5}}, "states_at_the_fermi_level_per_eV_per_atom": 0.57, "mean_states_per_eV_per_atom_in_ranges_from_the_fermi_level": {"−1.5 to 0 eV": 0.66, "−0.3 to 0 eV": 0.51, "0 to 0.3 eV": 0.58, "0 to 1.5 eV": 0.78}, "shares_at_the_fermi_level_percent": {"Sr 4d": 58, "Rh 4d": 4, "Au 5d": 1, "the rest": 37}, "states_at_the_fermi_level_per_eV_per_atom_of_its_element": {"Sr 4d": 0.53, "Rh 4d": 0.18, "Au 5d": 0.029}}, "structure": {"cell": {"a": 17.812, "b": 7.472, "c": 8.237, "beta": 96.53}, "sites": [["Sr", "4e", 0, 0.0724, 0.25], ["Sr", "8f", 0.0958, 0.3917, 0.921], ["Sr", "8f", 0.2167, 0.0764, 0.3102], ["Rh", "4c", 0.25, 0.25, 0], ["Au", "8f", 0.0988, 0.2116, 0.572]], "relaxed_in": "r²SCAN", "starting_structure": "a calculated one from the Alexandria database"}, "ground_state": {"method": "r²SCAN", "program": "our DFT code", "energy_above_hull_meV_per_atom": 30, "magnetic_order": "none"}, "notes_on_the_results": {"notes": ["Within 1.5 eV of the Fermi level the density of states, per eV and atom and averaged over about 0.1 eV, is highest (2.40) at the lower end of that range. Within 1.5 eV of the Fermi level it is lowest (0.40) at −0.60 eV."]}, "run_times": {"this_property": ["Our DFT code, r²SCAN single point with density of states, 2 runs (16 atoms, 5×5×5 k-mesh, 800-point k-mesh for the density of states): 1.9 to 2.1 min each on 16 vCPUs (AMD EPYC).", "Of these, the runs added for the analysis of the shells (methods run: r²SCAN) used 31 vCPU-minutes.", "Of these, the runs added for the analysis of the Fermi level (methods run: r²SCAN) used 34 vCPU-minutes.", "A calculation may also rest on runs that weren't added for it."]}}